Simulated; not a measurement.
{"series": "Knocking Mo, kicked with any ligands of its own, off a monolayer of MoS₂, along the normal, after a modification (added O)", "what_changes": "the coverage, and with it the site", "about": "These values are gathered from the members' own records, and the series may have further members that aren't given here. A pair of members is compared in the methods that have both. The methods disagree on it if two put it in opposite orders, each by more than any stated margin, and it's otherwise too close to tell if one is within that margin. Signs are counted likewise. A percentage is null where the mean size is within the margin. Agreement between methods doesn't show that they're right.", "quantities": [{"quantity": "the least kick that takes it off, in eV", "methods_and_checks": [{"for": ["none: Mo from atom 29, with 6 bonds to S"], "about": "Molecular dynamics in r²SCAN in VASP, on few k-points, with each threshold found to within 3%. Where surfaces are compared, each has one site, chosen for its few bonds to the host, and beside a foreign atom if any is. It needn't be the easiest site. A group's atoms all get the same velocity, and the threshold for a recoil of just one of them could be quite different. A sample was searched again in other functionals. Three thresholds in r²SCAN were checked against electron-beam damage. A threshold's largest part is the energy to free an atom, which was checked by 24 elements' cohesive energies, without zero-point or spin–orbit terms. In r²SCAN those are a mean of 0.36 eV (6%) off, and the differences between elements 0.51 eV (25%), of which 94% have the right sign. Those differences miss the mark of 20% that was set beforehand. The three thresholds meet theirs, which counts as a pass for a compound's bare sheet, though only one of them is such a sheet."}, {"for": ["8 in the cell, or 5.7 per nm²: MoO₆S from atom 51, with 1 bond to O", "12 in the cell, or 8.6 per nm²: MoO₅S from atom 22, with 2 bonds to O", "16 in the cell, or 11.5 per nm²: MoO₂ from atom 22, with 3 bonds to O"], "about": "Molecular dynamics in r²SCAN in VASP, on few k-points, with each threshold found to within 3%. Where surfaces are compared, each has one site, chosen for its few bonds to the host, and beside a foreign atom if any is. It needn't be the easiest site. A group's atoms all get the same velocity, and the threshold for a recoil of just one of them could be quite different. A sample was searched again in other functionals. Three thresholds in r²SCAN were checked against electron-beam damage. A threshold's largest part is the energy to free an atom, which was checked by 24 elements' cohesive energies, without zero-point or spin–orbit terms. In r²SCAN those are a mean of 0.36 eV (6%) off, and the differences between elements 0.51 eV (25%), of which 94% have the right sign. The three thresholds meet the marks that were set beforehand, and those differences miss theirs, of 20%. Neither check has a surface of this sort, so it's unchecked."}], "members": [{"member": "none: Mo from atom 29, with 6 bonds to S", "note": "It probably has to squeeze past another atom.", "r²SCAN": 20.4}, {"member": "8 in the cell, or 5.7 per nm²: MoO₆S from atom 51, with 1 bond to O", "note": "Its own record lists doubts.", "r²SCAN": 2.34}, {"member": "12 in the cell, or 8.6 per nm²: MoO₅S from atom 22, with 2 bonds to O", "note": "MoO₉S₃ leaves. Its own record lists doubts.", "r²SCAN": 2.57}, {"member": "16 in the cell, or 11.5 per nm²: MoO₂ from atom 22, with 3 bonds to O", "note": "MoO₉S₃ leaves. Its own record lists doubts.", "r²SCAN": 4.63}]}, {"quantity": "the frozen removal energy, in eV", "methods_and_checks": ["In VASP, on few k-points. The energy to take the kicked atoms far away with every atom frozen, theirs and the slab's, as single points on the r²SCAN structure. The slab and the free atoms are each neutral, and each the lowest that a few starting spins led to. The other methods start from r²SCAN's electronic states, and only rVV10 has long-range dispersion. Nothing relaxes, so it's more than a desorption energy. It can't be measured."], "members": [{"member": "none: Mo from atom 29, with 6 bonds to S", "r²SCAN": 13.7, "r²SCAN+rVV10": 14.03, "PBEsol": 15.32, "RPBE": 13.22, "HSE06": 13.87}, {"member": "8 in the cell, or 5.7 per nm²: MoO₆S from atom 51, with 1 bond to O", "note": "Its own record lists doubts.", "r²SCAN": 2.95, "r²SCAN+rVV10": 3.45, "PBEsol": 2.83, "RPBE": 1.72, "HSE06": 2.77}, {"member": "12 in the cell, or 8.6 per nm²: MoO₅S from atom 22, with 2 bonds to O", "note": "Its own record lists doubts.", "r²SCAN": 6.2, "r²SCAN+rVV10": 6.59, "PBEsol": 6.02, "RPBE": 4.92, "HSE06": 6.24}, {"member": "16 in the cell, or 11.5 per nm²: MoO₂ from atom 22, with 3 bonds to O", "note": "Its own record lists doubts.", "r²SCAN": 8.96, "r²SCAN+rVV10": 9.29, "PBEsol": 8.83, "RPBE": 7.35, "HSE06": 9.13}], "agreement": {"margin": 0.1, "all methods": {"on_each_member's_sign": {"agree": 4, "disagree": 0}, "on_each_pair's_order": {"agree": 6, "disagree": 0}}, "r²SCAN+rVV10 against r²SCAN": {"on_each_member's_sign": {"agree": 4, "disagree": 0}, "on_each_pair's_order": {"agree": 6, "disagree": 0}, "mean_difference": 0.387, "mean_absolute_difference_as_percent_of_the_mean_size": 4.9, "mean_absolute_difference_in_changes_between_members_as_percent_of_their_mean_size": 1.6}, "PBEsol against r²SCAN": {"on_each_member's_sign": {"agree": 4, "disagree": 0}, "on_each_pair's_order": {"agree": 6, "disagree": 0}, "mean_difference": 0.297, "mean_absolute_difference_as_percent_of_the_mean_size": 6.4, "mean_absolute_difference_in_changes_between_members_as_percent_of_their_mean_size": 15.5}, "RPBE against r²SCAN": {"on_each_member's_sign": {"agree": 4, "disagree": 0}, "on_each_pair's_order": {"agree": 6, "disagree": 0}, "mean_difference": -1.15, "mean_absolute_difference_as_percent_of_the_mean_size": 14.5, "mean_absolute_difference_in_changes_between_members_as_percent_of_their_mean_size": 9.8}, "HSE06 against r²SCAN": {"on_each_member's_sign": {"agree": 4, "disagree": 0}, "on_each_pair's_order": {"agree": 6, "disagree": 0}, "mean_difference": 0.05, "mean_absolute_difference_as_percent_of_the_mean_size": 1.8, "mean_absolute_difference_in_changes_between_members_as_percent_of_their_mean_size": 3.4}}}]}